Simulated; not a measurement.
{"formula": "Dy", "space_group": "P6_3/mmc", "property": "relaxed structure and ground state", "method": {"name": "optB86b-vdW", "program": "VASP 6.6.1", "in_general": "The crystal is relaxed with density functional theory in VASP, a plane-wave PAW code, using optB86b-vdW, a nonlocal van der Waals functional, with spin. DFT starts from a learned potential's guess (PET-MAD or PET-OMat) where that lies near the starting structure, and from the starting structure too where the guess goes far. A few collinear magnetic orders are tried wherever a moment survives, and the relaxation keeps the starting symmetry unless such an order lowers it. All this is at 0 K, for perfectly ordered crystals, without zero-point energy, spin–orbit coupling or a Hubbard U. VASP gives the energies, forces and stresses, and our own optimiser moves the atoms and the cell, with the stress corrected for the finite cutoff.", "caveats": ["Holding 4f in the core can leave false steps in formation energy against La and Lu, which keep it in the valence. We haven't measured them in optB86b-vdW. A frozen 4f shell overstates the lanthanides' contraction. In our r²SCAN tests against measured cells, insulators' volumes were typically 2% too large with Pr or Nd and 1 to 2% too small with Dy to Tm, against 0.5% too large with Y, La or Lu.", "Our PAW files hold the 4f electrons of Dy in the core, as those of a trivalent ion, so its 4f moments and levels are left out unless a method treats that shell by name."]}, "notes": ["Dy is calculated as trivalent, with its 4f electrons held in the core, so their moment and levels are left out.", "Holding 4f in the core can leave false steps in formation energy against La and Lu, which keep it in the valence. We haven't measured them in optB86b-vdW. A frozen 4f shell overstates the lanthanides' contraction. In our r²SCAN tests against measured cells, insulators' volumes were typically 2% too large with Pr or Nd and 1 to 2% too small with Dy to Tm, against 0.5% too large with Y, La or Lu."], "values": {"volume_Å3_per_atom": 30.46, "density_g_per_cm3": 8.86, "formation_energy_eV_per_atom": 0.0, "band_gap_eV": 0.0, "magnetic_order_without_4f_moments": "none"}, "structure": {"cell": {"a": 3.558, "c": 5.556}, "sites": [["Dy", "2c", "1/3", "2/3", 0.25]], "relaxed_in": "optB86b-vdW", "starting_structure": "a measured one from the Crystallography Open Database", "before_relaxation": {"space_group": "P6_3/mmc", "cell": {"a": 3.59, "c": 5.647}, "sites": [["Dy", "2c", "1/3", "2/3", 0.25]]}}, "measured": ["Measured at an unlisted temperature: a = 3.590 Å and c = 5.647 Å (Spedding et al., Acta Crystallographica, 1956; COD 9010993). The relaxed volume is 3.4% smaller."], "notes_on_the_results": {"notes": ["Relaxed Dy: space group P6_3/mmc, 2 atoms in the primitive cell, 30.46 Å³ per atom, 8.86 g/cm³", "Neighbours: Dy has 12 Dy (6 at 3.46 and 6 at 3.56 Å) [anticuboctahedron].", "Formation energy: 0.000 eV per atom, from hcp Dy (space group P6_3/mmc).", "Magnetism: no moments. No lower state came from starting with parallel or opposed spins. Dy's 4f moment is left out, since its 4f electrons are held in the core.", "Band gap (optB86b-vdW): none, so it is a metal. The density of states at the Fermi level, averaged over about 0.1 eV, is 1.81 per eV per atom."]}, "run_times": {"this_calculation": ["VASP, optB86b-vdW single point, 7 runs (light settings): from 11 s (2 atoms, 756 k-points) to 53 s (4 atoms, 378 k-points, spin-polarised) on 16 vCPUs, summing to 3.1 min.", "The learned potential PET-OMat, finite-difference Hessian to precondition DFT's relaxation, 2 runs (2 atoms): 10 to 11 s each on 4 vCPUs (AMD EPYC).", "VASP, optB86b-vdW relaxation, 2 runs (2 atoms, 4 steps): 50 s (847 k-points) and 82 s (2,250 k-points) on 16 vCPUs.", "VASP, optB86b-vdW single point with band energies (2 atoms, 847 k-points, bands at 174 k-points): 25 s on 16 vCPUs (AMD EPYC).", "Together these used 93 vCPU-minutes."]}}